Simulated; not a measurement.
{"formula": "Li2SiO3", "space_group": "Cmc2_1", "property": "an insulator's band gap by Slater's half-occupation idea, a semilocal stand-in for GW", "method": {"name": "the DFT-1/2 method, starting from the crystal as relaxed in r²SCAN", "program": "VASP 6.6.1; Quantum ESPRESSO 7.5 for the free atoms' tabulated potentials", "run_in": "PBEsol-1/2", "in_general": "Ferreira, Marques and Teles's method (2008) adds to PBEsol the change in an atom's potential on losing half an electron, cut off to give the widest gap. It is self-consistent, without spin–orbit coupling. Against Tran and Blaha's measured gaps (2017), ours average 0.3 eV too wide for 32 semiconductors (at worst 1.0), and too narrow for five wide-gap oxides (0.5), seven wide-gap halides (1.0), and copper(I) oxide and halides (0.9). Quantum ESPRESSO's atomic code gives that change in the potential, and VASP the levels. Our own scripts trim the change, add it to the PAW data, choose the shells and radii, and find the band edges.", "caveats": ["Its base functional and its rule for d shells were kept here partly because the alternatives overshot measured gaps further, and this crystal may have been among those compared."]}, "structure": {"cell": {"a": 9.354, "b": 5.364, "c": 4.665}, "sites": [["Li", "8b", 0.1741, 0.1562, 0], ["Si", "4a", 0, 0.3282, 0.4959], ["O", "4a", 0, 0.3844, 0.8503], ["O", "8b", 0.1452, 0.1902, 0.4127]], "relaxed_in": "r²SCAN", "starting_structure": "a measured one from the Crystallography Open Database"}, "values": {"band_gap_in_PBEsol-1/2_in_eV": 7.92, "excess_of_the_least_direct_gap_over_the_band_gap_in_PBEsol-1/2_in_eV": 0.18}, "notes_on_the_results": {"notes": ["Band gap in PBEsol-1/2, by VASP, on the structure that r²SCAN gave: 7.92 eV, indirect, from the zone-boundary point k = (0, 0, 0.5) to Γ. The least direct gap is 8.11 eV, at Γ. Here k is in the reciprocal axes of the conventional cell.", "In plain PBEsol, the valence top's projection on the atoms' orbitals is 99% O p. Half an electron was taken from O 2p.", "The radius was scanned on a coarser k-mesh, where plain PBEsol gives a gap of 5.26 eV. With O 2p's potential cut off at 1.24, 1.45 and 1.70 Å, the gap is 7.68, 7.92 and 7.52 eV, so 1.42 Å was taken, at the peak of a curve through those.", "With the correction, the projection is 99% O p at the valence top, and 51% O s, 28% Si s and 12% O p at the conduction bottom. Only 38% of the bottom projects on the atoms' orbitals, so much of it lies outside their spheres, which those shares don't show.", "Band gap in r²SCAN itself, by our DFT code in the ground state: 6.07 eV, indirect, from the zone-boundary point k = (0, 0, 0.5) to Γ."]}, "run_times": {"this_calculation": ["VASP, PBEsol-1/2 ground state and band-edge search, with the coarser runs that choose the correction (12 atoms, 96 k-points): 52 s on 16 vCPUs (Intel Xeon)."]}}